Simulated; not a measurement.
{"formula": "RbFe2S3", "space_group": "Cmcm", "property": "refractive index and optical absorption", "method": {"name": "r²SCAN by independent particles, moved to HSE06's gap, without excitons, local fields, phonons or spin–orbit coupling", "program": "dft", "known_error": "We have no test on magnets, and in our tests on 54 other crystals with direct gaps over 1.2 eV, it missed the refractive index measured below the gap by 3% on average."}, "notes": ["In a magnet one shift for all transitions is crude, and those within an ion's own shell, which colour many such crystals, are missing.", "HSE06 can open a false gap in a magnetic chalcogenide, pnictide or intermetallic compound of V, Cr, Fe, Co or Ni that is really a metal, or make a real gap far too wide: in one of our tests three times the measured one.", "The onsets share the error of HSE06's gap. In our tests on 44 magnetic insulators of 3d metals, HSE06 missed the measured gap, mostly an edge of absorption, by 0.7 eV on average, and was usually too wide.", "The remaining notes are on the crystal's structure and ground state.", "r²SCAN can choose the wrong magnetic order, or give one to a crystal that really has none."], "caution": "Some of these results are doubtful; see the notes after them.", "values": {"refractive_index_at_long_wavelengths": 2.39, "electronic_permittivity": 5.71, "refractive_index_at_589_nm": 2.72, "refractive_index_at_589_nm_by_polarisation": {"along a": 2.86, "along b": 2.31, "along c": 2.94}, "birefringence_at_long_wavelengths": 0.437, "birefringence_at_589_nm": 0.631, "abbe_number": null, "onset_of_direct_absorption_at_1_per_μm_eV": 2.5, "onset_above_band_gap_eV": 0.07, "onset_of_direct_absorption_at_10_per_μm_eV": 2.59, "direct_absorption_at_589_nm_per_μm": 0, "efficiency_of_an_ideal_solar_cell_0.5_μm_thick_by_direct_absorption_percent": 12.2}, "structure": {"cell": {"a": 9.218, "b": 11.472, "c": 5.496}, "sites": [["Rb", "4c", 0, 0.1707, 0.25], ["Fe", "8e", 0.3553, 0, 0], ["S", "4c", 0, 0.6134, 0.25], ["S", "8g", 0.2257, 0.8911, 0.25]], "relaxed_in": "r²SCAN", "starting_structure": "a measured one from the Crystallography Open Database"}, "ground_state": {"method": "r²SCAN", "program": "dft", "energy_above_hull_meV_per_atom": 0, "magnetic_order": "antiferromagnetic"}, "notes_on_the_results": {"notes": ["Every transition is moved up by 1.06 eV, which makes the least direct gap 2.48 eV, as in HSE06. The band gap in HSE06 is 2.43 eV, and without phonons nothing is absorbed between the two.", "The transition across r²SCAN's least direct gap is weak: its Kane energy 2|p|²/m is 0.02 eV, as a mean over polarisations (0.01 along a, 0.04 along b and 0.01 along c). That is summed over the 2 transitions within about 0.03 eV of the lowest. The first transition at that point whose mean Kane energy is 1 eV or more lies 1.44 eV higher.", "The polarisations' onsets lie close together: their spread, from where one reaches 1 per μm to where all do, is 0.05 eV.", "Up to 9 eV, the mean ε₂, smoothed, has peaks of 6.8 at 3.1 eV, 7.1 at 3.7 eV, 3.4 at 5.3 eV and 4.0 at 8.1 eV.", "The mean index rises by 0.7307 from 656 to 486 nm, for an Abbe number of 2.4, which doesn't count, since the crystal absorbs at or near those wavelengths.", "Sunlight (AM1.5G) offers 7.1 mA/cm² above the band gap of 2.43 eV, of which a film 500 nm thick on a mirror, with no reflection at its front, absorbs 6.2 by direct transitions. With only the radiative loss of a perfect absorber with that gap, a film's efficiency would be 12.2%.", "The order of its spins splits polarisations that the given structure makes alike, so the spread of the onsets is unsure, and the birefringence may owe something to that order.", "The remaining notes are on the crystal's structure and ground state.", "Without a U, the gap in r²SCAN of a compound with moments on an open d shell can be several times too narrow."]}, "run_times": {"this_property": ["HSE06 single point with band energies (24 atoms, 12 k-points, bands at 9 k-points, spin-polarised): 95 s on 16 vCPUs (AMD EPYC).", "r²SCAN single point with independent-particle optics, 2 runs (24 atoms, 64 k-points, spin-polarised): 39 s (1 k-point for the optics, 76 empty bands) and 38 min (147 empty bands) on 16 vCPUs (AMD EPYC).", "Together these used 11 vCPU-hours."]}}